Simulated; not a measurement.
{"formula": "K2MgBe2Se4", "space_group": "C2/m", "property": "orbital make-up of the electronic states", "method": {"name": "r²SCAN, with Löwdin's projections of the states", "program": "our DFT code", "known_error": "In our tests on 61 crystals, our DFT code and VASP agreed within 0.05 eV on a centre and 1 point on a share nine times in ten, but another choice of orbitals often changes a share by 10 to 60% of itself, and typically moves a centre by 0.1 eV, or by 0.3 for an early metal's d and 0.7 for a metal's p."}, "notes": ["Our DFT code projects the states on free atoms' orbitals, made orthogonal by Löwdin's method, and our own script averages over energy, so counts and shares are approximate.", "A shell's centre is the mean energy of the middle 80% of its filled states, over all its element's atoms, and its marks are the means around their 10% and 90% points. Its count includes its share of the bonds, so a formally empty shell has one too.", "Energies are from the valence-band top, and states are counted down to −17 eV. A shell may have gaps between its marks, so its centre is a mean and needn't be a level. Weight in a distant band can pull a mark far out, and the centre too.", "The shares of the highest filled and the lowest empty state are means over any states that are degenerate with them. Those within 0.3 eV can differ, since a flatter band nearby can outweigh that state.", "These states are calculated without spin–orbit coupling, which would split Se 4p.", "The remaining notes are on the crystal's structure and ground state.", "The gap in r²SCAN is typically 20 to 30% too narrow, by our tests."], "caution": "Some of these results are doubtful; see the notes after them.", "structure": {"cell": {"a": 14.907, "b": 3.819, "c": 7.64, "beta": 109.24}, "sites": [["K", "4i", 0.125, 0, 0.5353], ["Mg", "2a", 0, 0, 0], ["Be", "4i", 0.3251, 0, 0.0233], ["Se", "4i", 0.208, 0, 0.1618], ["Se", "4i", 0.4704, 0, 0.2185]], "relaxed_in": "r²SCAN", "starting_structure": "a calculated one from the Alexandria database"}, "values": {"filled_shells": {"K 3p": {"electrons_per_atom": 6.0, "centre_eV": -13.83, "lower_mark_eV": -14.0, "upper_mark_eV": -13.6}, "Se 4p": {"electrons_per_atom": 4.9, "centre_eV": -2.13, "lower_mark_eV": -4.3, "upper_mark_eV": -0.5}}, "shares_within_0.3_eV_of_the_valence_band_top_percent": {"Se 4p": 97, "the rest": 3}, "shares_within_0.3_eV_of_the_conduction_band_bottom_percent": {"Se 4p": 2, "the rest": 98}, "shares_of_the_highest_filled_state_percent": {"Se 4p": 98, "the rest": 2}, "shares_of_the_lowest_empty_state_percent": {"Se 4p": 1, "the rest": 99}}, "ground_state": {"method": "r²SCAN", "program": "our DFT code", "energy_above_hull_meV_per_atom": 16, "magnetic_order": "none"}, "notes_on_the_results": {"notes": ["The highest energy at which K 3p holds most of the states is −13.67 eV, and the next band begins 0.15 eV above that.", "The rest of the states lies in shells that aren't named, such as most elements' outer s, or in no orbital, as between the atoms. At the conduction-band bottom it is so large that the named shells are a poor description. Most metals' empty p shells aren't projected on, so their neighbours' counts and shares take in part of that weight."]}, "run_times": {"this_property": ["Our DFT code, r²SCAN single point with density of states (9 atoms, 196 k-points, 1,800-point k-mesh for the density of states): 26 s on 16 vCPUs (Intel Xeon)."]}}